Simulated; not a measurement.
{"formula": "ZnSi2P3", "space_group": "Imm2", "property": "plasma frequency and Fermi velocity", "method": {"name": "r²SCAN", "program": "The DFT code and BoltzTraP2 26.3.1", "known_error": "In our tests on 28 metals, its plasma frequencies missed the measured ones by 13% in the median and were mostly too high, most of all in the magnets Fe and FeSn, at 1.7 and 2.6 times the measured."}, "notes": ["BoltzTraP2 interpolated the bands from 308 irreducible k-points. The sums over the Fermi surface are at 300 K, without spin–orbit coupling. The plasma frequency is Drude's, unscreened. All electrons are taken to have one mean free path λ, which isn't calculated. Correlations that make electrons heavier are left out."], "caution": "Some of these results are doubtful; see the notes after them.", "values": {"plasma_frequency_eV": 4.3, "rms_fermi_velocity_1e5_m_per_s": 8.55, "resistivity_times_mean_free_path_1e-16_ohm_m2": 25.5, "lowest_plasma_frequency_eV": 1.14, "highest_plasma_frequency_eV": 7.22, "resistivity_times_mean_free_path_along_best_axis_1e-16_ohm_m2": 9.32, "resistivity_times_mean_free_path_along_worst_axis_1e-16_ohm_m2": 237}, "structure": {"cell": {"a": 4.094, "b": 11.063, "c": 4.955}, "sites": [["Zn", "2a", 0, 0, 0], ["Si", "4d", 0, 0.3309, 0.003], ["P", "2b", 0, 0.5, 0.2584], ["P", "4d", 0, 0.1721, 0.2902]], "relaxed_in": "r²SCAN", "starting_structure": "a calculated one from the Alexandria database"}, "ground_state": {"method": "r²SCAN", "program": "dft", "energy_above_hull_meV_per_atom": 106, "magnetic_order": "none"}, "notes_on_the_results": {"notes": ["The plasma frequency is 7.22 eV along a, 1.47 along c and 1.14 along b, with a root mean square of 4.30. On their own k-mesh, these sums have 0.18 states per eV and atom at the Fermi level.", "The resistivity times λ is 9.32 × 10⁻¹⁶ Ω m² along a, 161 along c and 237 along b, with a harmonic mean of 25.5.", "Its free electrons move almost only along one direction. Such a metal often opens a gap by a Peierls distortion, which needs a larger cell or less symmetry than the relaxation allows."]}, "run_times": {"this_property": ["r²SCAN single point with band energies (6 atoms, 432 k-points, bands at 132 k-points): 26 s on 4 vCPUs (Intel Xeon).", "r²SCAN single point with band energies, 2 runs (6 atoms, 432 k-points): 6 s (bands at 308 k-points) and 7 s (bands at 320 k-points) on 16 vCPUs (AMD EPYC).", "BoltzTraP2, band interpolation and Boltzmann transport, 2 runs (6 atoms, 2 bands): 3 s (132 irreducible k-points) and 4 s (308 irreducible k-points) on 4 vCPUs (AMD EPYC).", "Together these used 5.7 vCPU-minutes."]}}